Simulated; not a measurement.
{"formula": "CuMn4O8", "space_group": "C2/m", "property": "electric field gradients and quadrupole couplings", "method": {"name": "r²SCAN+U (U = 3 eV on Cu and 1.7 eV on Mn)", "program": "dft", "known_error": "In our tests on 74 crystals, none a known magnet or with a U, 83 quadrupole couplings lay typically 10% from the measured ones, but small ones can be far off, and in four salts with nearly degenerate d orbitals Fe's Mössbauer splittings were mostly 1.6 to 3 times too large."}, "notes": ["The gradients are for atoms at rest. Vzz is the tensor's principal value of largest size. A coupling is the size of eQVzz/h, for the isotope's tabulated quadrupole moment Q (Stone, IAEA, INDC(NDS)-0833, 2021). A site's number counts its element's sites in the structure's order.", "The gradients are those of the magnetic state, whose order, uneven filling of the orbitals or slight distortion can give a site a gradient or an asymmetry that the structure's symmetry forbids. Where it makes a site's atoms differ, the largest is given. An NQR line leaves out the hyperfine field of that order, which would split it.", "The remaining notes are on the crystal's structure and ground state.", "In our tests on ten oxides and oxychlorides of divalent Cu, the gap in r²SCAN with a U missed measured ones by 0.4 eV on average, and was from 1.0 too narrow to 0.4 too wide.", "r²SCAN+U can choose the wrong magnetic order, or give one to a crystal that really has none.", "Where Cu is beyond divalent, the gap and the moments can be false: r²SCAN with a U gave both to LaCuO₃, whose films are paramagnetic metals (Wang et al., arXiv:2504.07369, 2025)."], "caution": "The crystal's structure or ground state is in some doubt; see the notes after the results.", "structure": {"cell": {"a": 9.996, "b": 5.669, "c": 7.178, "beta": 131.6}, "sites": [["Cu", "2a", 0, 0, 0], ["Mn", "4h", 0, 0.2493, 0.5], ["Mn", "4i", 0.2638, 0, 0.9918], ["O", "4i", 0.1746, 0, 0.6661], ["O", "4i", 0.3319, 0, 0.3167], ["O", "8j", 0.0847, 0.2282, 0.8884]], "relaxed_in": "r²SCAN+U (U = 3 eV on Cu and 1.7 eV on Mn)", "starting_structure": "a calculated one from the Alexandria database"}, "values": {"sites": {"Cu": {"Vzz_1e21_V_per_m2": -14.5, "asymmetry": 0.07, "Vzz_axis": "at 87° to its shortest bond (to O)", "isotope": "63Cu", "quadrupole_coupling_size_MHz": 77.1, "highest_NQR_line_MHz": 38.6}, "Mn1": {"Vzz_1e21_V_per_m2": 3.83, "asymmetry": 0.72, "isotope": "55Mn", "quadrupole_coupling_size_MHz": 30.5, "highest_NQR_line_MHz": 8.46}, "Mn2": {"Vzz_1e21_V_per_m2": 1.97, "asymmetry": 0.56, "isotope": "55Mn", "quadrupole_coupling_size_MHz": 15.7, "highest_NQR_line_MHz": 4.48}, "O1": {"Vzz_1e21_V_per_m2": 4.62, "asymmetry": 0.71, "isotope": "17O", "quadrupole_coupling_size_MHz": 2.86, "highest_NQR_line_MHz": 0.795}, "O2": {"Vzz_1e21_V_per_m2": 3.98, "asymmetry": 0.66, "isotope": "17O", "quadrupole_coupling_size_MHz": 2.46, "highest_NQR_line_MHz": 0.69}, "O3": {"Vzz_1e21_V_per_m2": -5.43, "asymmetry": 0.36, "isotope": "17O", "quadrupole_coupling_size_MHz": 3.36, "highest_NQR_line_MHz": 0.983}}}, "ground_state": {"method": "r²SCAN+U", "program": "dft", "energy_above_hull_meV_per_atom": 48, "magnetic_order": "ferrimagnetic"}, "notes_on_the_results": {"notes": ["By Löwdin's projections, Cu's d orbitals hold 9.29 electrons, and dxy + dx²−y² − (dxz + dyz)/2 − dz² is −0.61, with z along the axis of Vzz. These counts move charge from anions to cations, so they compare only between sites with like neighbours, and to about 0.03 electron. A positive imbalance makes Vzz more positive, but uneven p orbitals, which aren't counted, often outweigh it.", "The remaining notes are on the crystal's structure and ground state.", "Another structure of this formula, one from our own calculations in space group Pmn2_1, lies 44 meV per atom below the crystal.", "The electrons with a U may settle in several states, and this is the lowest that a search found in this cell."]}, "run_times": {"this_property": ["r²SCAN+U single point with electric field gradients (13 atoms, 256 k-points, spin-polarised): 25 s on 16 vCPUs (AMD EPYC).", "r²SCAN+U single point (13 atoms, 256 k-points, spin-polarised): 32 s on 16 vCPUs (AMD EPYC).", "Together these used 15 vCPU-minutes."]}}